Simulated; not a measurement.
{"formula": "Co2Al5", "space_group": "P6_3/mmc", "property": "sound speeds, the Debye temperature, and rough estimates of the thermal conductivity", "method": {"name": "Christoffel's equation for sound, starting from the crystal as relaxed in MS2", "program": "VASP 6.6.1", "run_in": "MS2", "by_quantity": ["Debye temperature, longitudinal speed of sound, transverse speed of sound: MS2, from the elastic constants"], "in_general": "The elastic constants, from strained cells in the ground state's own method, give the speeds and the Debye temperature. Cahill's model gives the conductivity of a glass, and Slack's formula a rough one for the crystal, with no scattering calculated and the anharmonicity guessed from Poisson's ratio. In our test on 51 measured crystals, with r²SCAN's elastic constants, Slack's was typically off by a factor of 2.6, either way. The ground state's own program gives the stresses. Our own scripts fit the elastic constants to them, and apply the published formulas."}, "values": {"longitudinal_sound_speed_of_a_polycrystal_in_km/s": 7.56, "shear_sound_speed_of_a_polycrystal_in_km/s": 4.46, "Debye_mean_of_the_sound_speeds_in_km/s": 4.93, "highest_sound_speed_in_any_direction_in_km/s": 7.95, "lowest_sound_speed_in_any_direction_in_km/s": 4.08, "acoustic_impedance_of_a_polycrystal_in_MRayl": 33.6, "Debye_temperature_from_the_elastic_constants_in_K": 617, "least_lattice_thermal_conductivity_at_300_K_by_Cahill's_model_in_W/(m_K)": 1.28, "lattice_thermal_conductivity_at_300_K_by_Slack's_formula_in_W/(m_K)": null}, "structure": {"cell": {"a": 7.613, "c": 7.527}, "sites": [["Co", "2c", "1/3", "2/3", 0.25], ["Co", "6h", 0.8741, 0.7482, 0.25], ["Al", "2a", 0, 0, 0], ["Al", "6h", 0.5323, 0.0646, 0.25], ["Al", "12k", 0.1945, 0.389, 0.0596]], "relaxed_in": "MS2", "starting_structure": "a measured one from the Crystallography Open Database"}, "notes_on_the_results": {"notes": ["Sound, from the elastic constants by VASP's MS2: in a polycrystal 7.56 km/s lengthwise and 4.46 in shear, from a bulk modulus of 136 GPa, a shear modulus of 88.4 GPa and a density of 4.44 g/cm³. Its acoustic impedance is 33.6 MRayl.", "The three waves' speeds in km/s are 7.36, 4.70 and 4.08 along a; 7.95, 4.70 and 4.70 along c. Over all directions they range from 4.08 to 7.95.", "Debye temperature: 617 K, from a mean speed of 4.93 km/s, which is over the single crystal's directions and weights the slowest waves most.", "Cahill's model gives 1.28 W/(m K) at 300 K for the conductivity that its lattice would have as a glass, which is roughly the least that it could have.", "In MS2 it is a metal, whose electrons carry and scatter heat, so Slack's estimate is left out."]}, "run_times": {"this_calculation": ["The learned potential PET-OMat, finite-difference Hessian to precondition DFT's relaxation, 4 runs (28 atoms): 9 to 11 s each on 4 vCPUs (AMD EPYC), summing to 40 s.", "VASP, MS2 relaxation in a fixed cell for the elastic constants, 4 runs (28 atoms, 8×8×8 k-mesh): from 16 min (2 steps) to 2.2 h (4 steps) on 32 vCPUs (AMD EPYC), summing to 5.1 h.", "Together these used 163 vCPU-hours."]}}